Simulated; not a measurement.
{"formula": "C13H8Cu2N3O4", "space_group": "Cc", "property": "surface energy and band edges", "of": {"face": "(0 1 0)", "terminations": ["O, with H at 0.27 Å beneath it as cut", "CuCN, with Cu at 0.40 Å beneath it as cut"]}, "method": {"name": "r²SCAN+rVV10 on a slab", "program": "dft"}, "notes": ["The cut breaks 3.9 Cu–O (1.98 to 2.22 Å) and 2.0 Cu–N (1.99 Å) bonds per nm², for the two new faces together.", "The slab's two sides differ, so its energy and stress are their means, and any pair of numbers is in the order of the terminations.", "The slab is bare and stoichiometric. A learned potential (PET-OMat) chose its cut.", "The remaining notes are on the crystal's structure and ground state.", "r²SCAN binds monovalent Cu in oxides too weakly against divalent Cu and the metal, by about 0.1 eV for each Cu atom in our test against measurement. So it makes Cu₂O unstable against CuO and Cu, though the real one is stable.", "Without a U, the gap in r²SCAN+rVV10 of a compound with moments on an open d shell can be several times too narrow.", "r²SCAN+rVV10 can choose the wrong magnetic order, or give one to a crystal that really has none."], "caution": "Some of these results are doubtful; see the notes after them.", "values": {"mean_surface_energy_J_per_m2": null, "ionisation_energy_eV": null, "electron_affinity_eV": null}, "structure": {"cell": {"a": 4.783, "b": 25.173, "c": 10.656, "beta": 95.97}, "sites": [["Cu", "4a", 0, 0.1131, 0], ["Cu", "4a", 0.0248, 0.131, 0.535], ["C", "4a", 0.046, 0.1895, 0.2112], ["C", "4a", 0.1079, 0.4353, 0.3077], ["C", "4a", 0.1103, 0.4763, 0.7248], ["C", "4a", 0.1331, 0.236, 0.2731], ["C", "4a", 0.1423, 0.3716, 0.0112], ["C", "4a", 0.3355, 0.2675, 0.225], ["C", "4a", 0.351, 0.2034, 0.0601], ["C", "4a", 0.3547, 0.4671, 0.8041], ["C", "4a", 0.4343, 0.3188, 0.2868], ["C", "4a", 0.4485, 0.2501, 0.1169], ["C", "4a", 0.4621, 0.4929, 0.3837], ["C", "4a", 0.4847, 0.026, 0.7279], ["C", "4a", 0.4878, 0.067, 0.1388], ["O", "4a", 0.1093, 0.1536, 0.7368], ["O", "4a", 0.1387, 0.3951, 0.6139], ["O", "4a", 0.2301, 0.0606, 0.0981], ["O", "4a", 0.3297, 0.33, 0.3887], ["N", "4a", 0.1516, 0.174, 0.106], ["N", "4a", 0.3432, 0.4446, 0.3847], ["N", "4a", 0.3976, 0.1276, 0.507], ["H", "4a", 0.016, 0.3961, 0.3109], ["H", "4a", 0.0405, 0.2477, 0.3571], ["H", "4a", 0.1146, 0.2276, 0.579], ["H", "4a", 0.1486, 0.0012, 0.9486], ["H", "4a", 0.2931, 0.035, 0.6684], ["H", "4a", 0.437, 0.1881, 0.9773], ["H", "4a", 0.3853, 0.3357, 0.744], ["H", "4a", 0.4602, 0.4291, 0.8044]], "relaxed_in": "r²SCAN+rVV10", "starting_structure": "a measured one from the Crystallography Open Database", "slab": {"atoms": 120, "thickness_A": 25.2, "surface_cell": {"a": 4.78, "b": 10.66, "gamma": 96.0}}}, "ground_state": {"method": "r²SCAN+rVV10", "program": "dft", "energy_above_hull_meV_per_atom": 252, "magnetic_order": "antiferromagnetic", "kind_of_order_is_decided_in_this_method": false}, "notes_on_the_results": {"notes": ["Those differ slightly, which adds to the error of any difference between the runs, and can by itself fail a check.", "As cut, the slab has an electric field inside, from a polar cut or from charge that passes between its sides, and it wasn't relaxed. Another termination of this face needn't have one. Such a field tilts a slab's levels, and makes its energy depend on its thickness. So its figures are unreliable, and none is given as a value.", "The remaining notes are on the crystal's structure and ground state.", "The magnetic order is undecided, since the lowest states are too close to rank with confidence."], "on_the_method": {"known_error": "None applies, since it gives no value."}}, "run_times": {"this_property": ["The learned potential PET-OMat, first guess at the structure, which DFT may not use (60 atoms): 29 s on 4 vCPUs (AMD EPYC).", "The learned potential PET-OMat, screening and relaxations of candidate slabs, 10 runs: from 10 s (at most 96 atoms) to 23 min (at most 200 atoms, 9 faces) on 16 vCPUs, summing to 61 min.", "r²SCAN+rVV10 single point, 21 runs (spin-polarised): from 41 s (60 atoms, 20 k-points) to 30 min (120 atoms, 60 k-points, cell with vacuum) on 16 vCPUs (Intel Xeon), summing to 3.8 h.", "r²SCAN+rVV10 single point, 3 runs (300 atoms, spin-polarised, cell with vacuum): from 24 min (25 k-points) to 44 min (24 k-points) on 32 vCPUs (Intel Xeon), summing to 92 min.", "r²SCAN+rVV10 single point, 2 runs (spin-polarised, cell with vacuum): 63 min (180 atoms, 48 k-points) and 5.6 h (300 atoms, 25 k-points) on 32 vCPUs (Intel Xeon).", "r²SCAN+rVV10 single point, with its SCF unconverged, 2 runs (300 atoms, 4 k-points, spin-polarised, cell with vacuum): 60 min to 2.8 h each on 32 vCPUs (Intel Xeon).", "r²SCAN+rVV10 single point, out of memory (300 atoms, 4 k-points, spin-polarised, cell with vacuum): 2 s on 32 vCPUs (Intel Xeon).", "r²SCAN+rVV10 single point with band energies (60 atoms, 15 k-points, bands at 1 k-point, spin-polarised): 43 s on 16 vCPUs (Intel Xeon).", "HSE06 single point with band energies (60 atoms, 15 k-points, bands at 1 k-point, spin-polarised): 2.0 min on 32 vCPUs (Intel Xeon).", "Together these used 462 vCPU-hours.", "These runs were for 9 cuts of its faces together."]}}